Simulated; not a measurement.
{"formula": "Al7BN8", "space_group": "Cm", "property": "point defect", "of": {"defect": "interstitial Al"}, "method": {"name": "HSE06 supercell at one k-point, with the atoms relaxed from where r²SCAN left them after a search in PBEsol, and corrected for its size, with r²SCAN's changes of energy in a larger supercell of 240 atoms", "program": "VASP 6.6.1, with our DFT code for the band gap and the permittivities, and pydefect 0.10.1 for the correction", "known_error": "This sort of defect wasn't checked systematically, but donors' levels deeper than 0.1 eV were 0.3 eV from measured ones on average, and anion vacancies' 0.5 eV; those tests had no larger supercell and no relaxation in the hybrid."}, "notes": ["Charges from +3 to −3 were calculated, in a supercell of 96 atoms whose images lie 9.8 Å apart. There, at one mean-value k-point, away from Γ, VASP relaxed 88 defect structures with PBEsol, and then, with r²SCAN, the best at each charge that the defect held. A relaxation stops, often at its first step in the second functional, once it is predicted to gain under 4 meV more in the first or 8 meV in the second, and that gain is counted. One that runs out of steps may have up to 50 meV left. The size correction (after Kumagai and Oba) uses a static permittivity of 8.9 to 9.6 by axis.", "The remaining notes are on the crystal's structure and ground state.", "The gap in r²SCAN is typically 20 to 30% too narrow, by our tests."], "caution": "Some of these results are doubtful; see the notes after them.", "values": {"host_band_gap_eV": 5.06, "stable_charges": [3, 2, 1, 0], "transition_levels": [{"charges": "+3/+2", "above_valence_band_eV": 2.15, "below_conduction_band_eV": 2.91}, {"charges": "+2/+1", "above_valence_band_eV": 3.37, "below_conduction_band_eV": 1.69}, {"charges": "+1/0", "above_valence_band_eV": 4.21, "below_conduction_band_eV": 0.85}], "capture_of_a_carrier": {"charge_before": 3, "captures": "electron", "zero_phonon_line_eV": 2.91, "relaxation_energy_eV": 1.21, "mean_phonon_energy_meV": 80, "huang_rhys_factor": 15.1, "classical_barrier_to_nonradiative_capture_eV": 0.6, "emission_peak_if_radiative_eV": 1.7, "emission_width_at_300_K_eV": 0.77}}, "structure": {"cell": {"a": 9.765, "b": 6.091, "c": 7.182, "beta": 132.7}, "sites": [["Al", "2a", 0, 0, 0], ["Al", "2a", 0.0951, 0, 0.6771], ["Al", "2a", 0.5158, 0, 0.004], ["Al", "4b", 0.2637, 0.2519, 0.5113], ["Al", "4b", 0.3422, 0.2446, 0.1726], ["B", "2a", 0.5887, 0, 0.6741], ["N", "2a", 0.3235, 0, 0.0039], ["N", "2a", 0.4203, 0, 0.6709], ["N", "2a", 0.7938, 0, 0.9766], ["N", "2a", 0.9055, 0, 0.6749], ["N", "4b", 0.0727, 0.2707, 0.5221], ["N", "4b", 0.1504, 0.2458, 0.1743]], "relaxed_in": "r²SCAN", "starting_structure": "an ordered model of a disordered alloy, made by putting other elements into a structure from the Materials Project or the Crystallography Open Database and relaxing it with the learned potential PET-OMat"}, "ground_state": {"method": "r²SCAN", "program": "our DFT code", "energy_above_hull_meV_per_atom": 136, "magnetic_order": "none"}, "notes_on_the_results": {"notes": ["VASP then relaxed the perfect cell and seven of the defect's structures in HSE06, on the same lattice. The perfect cell's atoms moved by up to 0.01 Å, which gained 0.01 eV, and the defect's structures were given the same moves beforehand. The valence-band top is the perfect cell's highest level, moved by r²SCAN's step from its k-point to the true top. The gap of 5.06 eV is HSE06's by our DFT code on r²SCAN's structure, less the 0.03 eV by which relaxing narrowed it at the cell's k-point.", "With r²SCAN, VASP also relaxed the states that are stable or nearly so in a larger supercell, of 240 atoms whose images lie 14.4 Å apart, and corrected them likewise. That changed their energies by +0.20 eV at +3, +0.08 eV at +2, −0.10 eV at +1 and −0.11 eV at 0. HSE06 wasn't run in that cell, and its energies at those charges are given the same changes. A still larger cell might move a level by up to as much again, either way.", "As the Fermi level rises through the gap, the defect's charge goes from +3 to +2, then +1, then 0. (+3/+2) lies 2.15 eV above the valence-band top and 2.91 eV below the conduction-band bottom. (+2/+1) lies 3.37 eV above the valence-band top and 1.69 eV below the conduction-band bottom. (+1/0) lies 4.21 eV above the valence-band top and 0.85 eV below the conduction-band bottom. No negative state was found to be stable in the gap (though the crossing (0/−3) lies only 0.41 eV inside the conduction band).", "Counting from the valence-band top, the study from r²SCAN's energies, in HSE06's gap of 5.09 eV on r²SCAN's structure, has (+3/+2) at 2.09 eV; (+2/+1) at 3.56 eV; (+1/0) at 4.25 eV.", "At a charge of +3, it has 4 N at 1.86 to 2.08 Å, and one B atom has moved 2.5 Å away from it. At a charge of +2, with one unpaired electron and 57% of the atoms' spin on one B, it has 4 N at 1.89 to 2.03 Å, and one B atom has moved 2.3 Å away from it. At a charge of +1, it has 3 N at 1.90 to 2.03 Å and 1 B at 1.93 Å, and one B atom has moved 0.7 Å away from it. At a charge of 0, with one unpaired electron and 63% of the atoms' spin on one B, it has 1 B at 1.92 Å, 3 N at 1.92 to 2.04 Å and 2 Al at 2.54 to 2.57 Å, and one B atom has moved 0.9 Å away from it.", "The defect's own relaxation in HSE06 gained 0.02 eV at +3, 0.01 eV at +2, 0.02 eV at +1, 0.03 eV at 0, 0.02 eV at −1, 0.03 eV at −2 and 0.03 eV at −3.", "At a charge of +3 the defect can capture an electron from the conduction-band bottom, which frees 2.91 eV. The atoms then move, by 1.3 amu^½ Å in mass-weighted distance, and give 1.21 eV to phonons, so the emission peaks at 1.70 eV. Of that relaxation, 0.20 eV is the correction for the cell's size, mostly for the ions' polarisation beyond it. The motion and its forces are only those within the cell. By the forces that set off that motion, the phonons' mean energy is 80 meV, and so the Huang–Rhys factor is 15. That makes the band 0.73 eV wide at half its height in the cold, and 0.77 eV at 300 K. The two states' parabolas cross 0.60 eV up, which is the classical barrier to capture without light. Any error in HSE06's gap passes into these energies. Stiff modes rule the phonons' mean energy, so the Huang–Rhys factor is a lower bound. In our one test, HSE06 put the emission of C in GaN 0.6 eV too low.", "Each charge's spin was chosen in PBEsol, at a k-point that splits degenerate levels, so a higher one may be the true one. Only its likeliest places were calculated, so a lower one may have been missed. At a charge of +3 and +2 it has pushed one B so far that it may have taken that atom's site, and left that atom as the interstitial. The two may then cost less apart. Only the nearest neighbours are listed, so longer bonds may be left out.", "HSE06 often makes so wide a gap too narrow, by a few tenths of an eV or, in the widest, by over 2 eV, so levels may lie further from one edge or both than is given, and one just inside the true gap may be missed."]}, "run_times": {"this_property": ["Our DFT code, r²SCAN single point (16 atoms, 4×4×4 k-mesh): 10 s on 4 vCPUs (AMD EPYC).", "Our DFT code, HSE06 single point (16 atoms, 32 k-points): 18 s on 16 vCPUs (AMD EPYC).", "Our DFT code, r²SCAN single point with band energies (16 atoms, 108 k-points, bands at 4 k-points): 11 s on 4 vCPUs (AMD EPYC).", "Our DFT code, r²SCAN DFPT Γ-point phonons, permittivity and Born charges with their ground state (16 atoms, 4×4×4 k-mesh, further k-points of its own for the field's response): 24 s on 16 vCPUs (AMD EPYC).", "pydefect, finite-size charge corrections, 106 runs: 1 to 3 s each on 4 vCPUs, summing to 3.8 min.", "Its runs, timed or not, include those on the perfect crystal, and the semilocal search for the defect's structures."]}}